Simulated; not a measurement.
{"material": "amorphous SiO₂/largely crystalline HfO₂ with an oxide layer of 50% Dy and 50% Ta", "family": "dipole layers between amorphous silica and largely crystalline hafnia", "design": {"dopant": "Ta", "codopant": "Dy", "share": 50}, "added_cations_1e14_per_cm2": {"Dy": 3.63, "Ta": 3.63}, "method": "Learned potentials made this structure. NEP89 quenched the two films, and PET-MAD relaxed them, and then, with every mass set to 25 u, melted the middle of the stack at 5000 K, held it at 3200 K for 4.5 ps, cooled it to 1400 K in 9 ps and then to 100 K, and relaxed it. r²SCAN in our DFT code at 500 eV (PAW, Γ point, dipole correction) then relaxed it for up to 12 steps, towards 0.12 eV/Å. Atoms tagged 0 stayed where the potentials put them, and those tagged 2 moved as one body. The undoped stacks' and crystalline oxides' values were calculated beforehand in our DFT code, with the same PAW files. A threshold shift is the vacuum step of a blank, which is the same stack with a layer of HfO₂, less this stack's. The learned potential is poor for open 4f shells, so it melted Y in place of Dy, and only the DFT relaxation tells the two apart. There Dy is trivalent, with its 4f electrons held in the core, so their levels are left out of the gap.", "check_against_measurements": "This method missed its check: for six elements, differences between mean shifts were 0.32 V off, where 0.25 was allowed and predicting no change gives 0.44. That supports a large change's direction, and not its size. The other quantities are unchecked. Measured with Dy alone, in other stacks: about −0.25 V from a 1 nm cap, of which an unknown share reached the interface (Van Elshocht et al., Journal of Vacuum Science and Technology B 27, 209, 2009).", "limits": "There is no silicon channel, gate metal or fixed charge, and the layer was put at the interface by hand. The potentials have no explicit long-range electrostatics. PET-MAD's energies favour large dipoles more than r²SCAN's do, so it probably exaggerates differences between layers. The slab's free faces can set its gap. The melt's height is fixed by an assumed volume for each oxide, which the added thickness mostly repeats.", "note": "This is one small glass. Its step scatters from glass to glass by 0.6 to 1.2 V, depending on the layer, so only the mean of many is a prediction. A state's shares are as our DFT code divides it among the atoms, and another division would give other shares.", "caution": "Some of these results are doubtful; see the notes after them.", "zero_of_the_shifts": "The blank only adds HfO₂ to HfO₂, which should shift nothing, yet its vacuum step lies 0.26 ± 0.05 V from that of the stack with no layer, for an unknown cause. So the zero of these shifts is unsure by about that much, and those from the blank were mostly more negative than the measured ones. This layer's mean shift is negative from the blank and positive from the stack with no layer, so the calculation doesn't show which way it moves a threshold.", "threshold_shift_of_all_cells_V": {"mean": -0.116, "standard_error": 0.074, "cells": 128, "mean_from_the_stack_with_no_layer": 0.149}, "r2SCAN": {"vacuum_step_hafnia_less_silica_eV": -0.494, "slab_gap_eV": 3.8, "highest_filled_state_shares": {"O": 0.95, "Si": 0.0, "Hf": 0.05, "Ta": 0.0, "Dy": 0.0}, "lowest_empty_state_shares": {"O": 0.4, "Si": 0.0, "Hf": 0.11, "Ta": 0.41, "Dy": 0.08}, "threshold_shift_V": -1.132, "largest_force_left_eV_per_angstrom": 0.094, "dopants": {"Dy": {"effective_coordination_number": 5.92, "oxygen_bond_angstrom": 2.305, "share_of_its_oxygens_on_Si": 0.32, "share_of_its_oxygens_on_Hf": 0.6}, "Ta": {"effective_coordination_number": 4.94, "oxygen_bond_angstrom": 1.934, "share_of_its_oxygens_on_Si": 0.06, "share_of_its_oxygens_on_Hf": 0.72}}, "Si_O_Si_bridges": 45, "oxygens_on_one_Si": 6, "O_O_bonds": 0}, "structure_from_the_learned_potentials": {"cell_angstrom": [10.5, 10.5, 30.0], "elements": "O Si O O O O O O O O O O O Si Si Si O O Si Si O O O O Si Si O Si Si O Si O Si O O O O Si O Si Si O O O Si O O O O O Si O O O O O O O Si O Si O Si O O Si Si Si Si O O O O Hf O O O Hf O O O Hf O O Hf O O Hf Hf O O Hf O O O O Hf O O O O Hf Hf O Hf O Hf Hf O Hf O O O Hf O O Hf O O Hf O O O Hf Hf O Hf O O O O Hf Hf O O Hf O O O O O Hf O O O O O O O Ta Dy Dy O Dy Ta O O O O Ta O O O Dy O O O Ta", "tags": "100110001110111100110010000011100110110001111101011010011110000111001100121121222111221122211111122121222221211212221121221121112212211221112221111111111111111111111111", "positions_angstrom": [[7.6, 9.316, 12.106], [8.002, 7.991, 6.322], [7.133, 3.147, 7.693], [8.086, 6.416, 9.672], [1.242, 6.572, 10.922], [8.863, 3.274, 5.785], [6.727, 7.056, 5.935], [1.797, 2.548, 8.772], [9.667, 7.59, 12.562], [3.383, 3.194, 12.974], [4.956, 5.113, 13.2], [3.029, 1.208, 6.858], [10.083, 10.151, 12.415], [6.186, 10.132, 12.312], [9.638, 3.701, 11.804], [6.424, 5.84, 12.855], [7.755, 9.486, 5.66], [6.931, 1.698, 5.436], [4.264, 4.188, 12.024], [2.529, 2.067, 13.84], [6.109, 5.636, 8.068], [7.339, 0.576, 7.796], [10.404, 3.655, 10.37], [2.779, 5.827, 8.674], [5.842, 5.8, 6.481], [6.678, 1.872, 8.563], [9.803, 2.257, 8.241], [6.895, 0.259, 6.238], [4.626, 8.868, 9.768], [1.44, 6.788, 13.571], [0.451, 6.499, 12.34], [10.271, 7.116, 8.453], [10.006, 3.238, 6.922], [1.775, 1.084, 12.805], [5.394, 3.297, 11.294], [5.298, 10.439, 6.24], [6.225, 5.868, 11.165], [6.811, 2.508, 11.435], [10.113, 4.796, 7.368], [2.876, 5.554, 7.074], [8.895, 7.682, 9.112], [7.216, 1.859, 10.03], [8.027, 3.555, 11.676], [5.207, 9.804, 10.993], [9.132, 8.989, 11.812], [8.639, 2.274, 15.143], [8.03, 8.326, 7.907], [3.42, 5.16, 11.06], [1.516, 6.285, 6.489], [3.369, 1.199, 14.912], [0.333, 1.037, 12.08], [4.183, 9.732, 8.406], [5.536, 9.89, 13.732], [0.881, 2.665, 6.273], [4.234, 6.1, 6.35], [9.314, 8.758, 10.232], [10.086, 2.37, 12.614], [3.408, 7.865, 10.261], [2.712, 6.381, 10.204], [3.01, 3.944, 6.88], [10.464, 6.344, 7.029], [6.355, 4.455, 5.666], [4.367, 0.51, 7.443], [10.148, 5.079, 12.501], [0.431, 1.098, 10.459], [6.469, 6.348, 9.566], [2.219, 2.569, 7.192], [7.271, 3.165, 6.08], [0.351, 2.377, 9.47], [5.802, 7.81, 9.408], [9.401, 7.14, 6.023], [5.075, 1.674, 8.346], [4.924, 8.802, 16.558], [9.162, 10.078, 24.136], [3.855, 2.025, 20.912], [0.21, 3.048, 17.124], [5.662, 8.615, 22.743], [9.107, 6.537, 20.204], [2.162, 0.838, 22.556], [2.163, 3.363, 22.744], [7.413, 0.872, 24.512], [7.506, 9.265, 18.189], [7.728, 5.084, 19.867], [8.957, 7.875, 18.745], [7.412, 7.496, 23.032], [3.911, 6.122, 24.504], [7.589, 3.233, 17.258], [3.758, 3.219, 19.171], [2.163, 10.08, 24.137], [3.914, 8.93, 24.564], [9.16, 0.832, 22.553], [5.581, 0.517, 20.353], [9.21, 10.348, 18.311], [5.578, 1.893, 18.921], [2.657, 4.82, 19.603], [7.34, 7.372, 20.909], [7.166, 3.222, 19.293], [3.913, 0.872, 24.507], [2.163, 8.613, 22.745], [7.349, 0.235, 16.749], [5.663, 6.089, 22.551], [2.24, 6.546, 20.332], [3.912, 2.247, 23.037], [9.162, 3.358, 22.748], [5.663, 4.832, 24.133], [7.409, 3.682, 24.562], [3.911, 7.498, 23.034], [2.056, 1.784, 16.714], [7.411, 8.93, 24.559], [1.983, 0.849, 20.475], [6.091, 5.18, 16.054], [0.414, 3.679, 24.562], [8.958, 2.191, 18.992], [5.663, 10.081, 24.136], [9.164, 8.609, 22.744], [0.41, 6.12, 24.512], [9.276, 0.737, 20.339], [1.629, 5.425, 16.422], [9.166, 6.082, 22.552], [9.097, 1.487, 17.034], [2.157, 6.086, 22.554], [3.913, 3.682, 24.562], [0.352, 1.979, 21.0], [1.873, 7.192, 15.503], [0.412, 7.493, 23.038], [3.596, 10.132, 19.947], [5.804, 6.165, 20.382], [0.468, 0.536, 16.656], [0.413, 8.929, 24.564], [7.412, 6.123, 24.504], [7.321, 2.074, 20.948], [2.162, 4.83, 24.136], [7.411, 2.245, 23.038], [10.308, 5.498, 18.811], [5.337, 6.763, 18.411], [0.413, 2.244, 23.036], [5.662, 3.364, 22.742], [7.48, 10.171, 20.148], [5.573, 9.442, 18.872], [3.876, 6.483, 15.664], [5.665, 0.838, 22.555], [9.163, 4.83, 24.136], [0.41, 0.87, 24.508], [0.408, 7.18, 20.918], [5.378, 4.301, 19.829], [2.119, 1.962, 18.815], [4.059, 7.143, 20.915], [2.35, 7.995, 18.918], [10.438, 7.551, 16.036], [3.726, 9.234, 18.126], [0.373, 8.965, 17.905], [8.548, 6.961, 14.832], [7.327, 7.734, 16.512], [5.357, 0.401, 15.58], [5.561, 6.941, 16.589], [5.813, 2.724, 15.053], [1.798, 3.004, 14.943], [6.699, 7.214, 13.593], [7.492, 4.886, 13.734], [10.49, 4.868, 17.088], [3.547, 0.398, 17.331], [3.602, 3.262, 17.151], [6.63, 1.234, 12.384], [4.066, 4.25, 15.325], [2.315, 8.747, 16.623], [9.019, 5.099, 15.911], [0.522, 10.081, 20.001], [7.419, 3.643, 15.37]]}, "structure_after_r2SCAN": {"cell_angstrom": [10.5, 10.5, 30.0], "elements": "O Si O O O O O O O O O O O Si Si Si O O Si Si O O O O Si Si O Si Si O Si O Si O O O O Si O Si Si O O O Si O O O O O Si O O O O O O O Si O Si O Si O O Si Si Si Si O O O O Hf O O O Hf O O O Hf O O Hf O O Hf Hf O O Hf O O O O Hf O O O O Hf Hf O Hf O Hf Hf O Hf O O O Hf O O Hf O O Hf O O O Hf Hf O Hf O O O O Hf Hf O O Hf O O O O O Hf O O O O O O O Ta Dy Dy O Dy Ta O O O O Ta O O O Dy O O O Ta", "tags": "100110001110111100110010000011100110110001111101011010011110000111001100121121222111221122211111122121222221211212221121221121112212211221112221111111111111111111111111", "positions_angstrom": [[7.454, 9.314, 12.09], [8.002, 7.991, 6.322], [7.133, 3.147, 7.693], [8.043, 6.455, 9.702], [1.114, 6.59, 10.832], [8.863, 3.274, 5.785], [6.727, 7.056, 5.935], [1.797, 2.548, 8.772], [9.473, 7.558, 12.47], [3.251, 3.095, 12.767], [4.73, 5.107, 13.071], [3.029, 1.208, 6.858], [9.925, 10.139, 12.4], [6.056, 10.171, 12.295], [9.568, 3.694, 11.765], [6.158, 5.889, 12.748], [7.755, 9.486, 5.66], [6.931, 1.698, 5.436], [4.132, 4.132, 11.898], [2.355, 2.045, 13.661], [6.109, 5.636, 8.068], [7.339, 0.576, 7.796], [10.405, 3.648, 10.366], [2.779, 5.827, 8.674], [5.842, 5.8, 6.481], [6.678, 1.872, 8.563], [9.803, 2.257, 8.241], [6.895, 0.259, 6.238], [4.571, 8.865, 9.762], [1.296, 6.9, 13.422], [0.301, 6.518, 12.24], [10.271, 7.116, 8.453], [10.006, 3.238, 6.922], [1.652, 1.014, 12.642], [5.332, 3.311, 11.187], [5.298, 10.439, 6.24], [6.061, 5.888, 11.072], [6.746, 2.524, 11.394], [10.113, 4.796, 7.368], [2.876, 5.554, 7.074], [8.895, 7.682, 9.112], [7.212, 1.836, 10.024], [7.961, 3.578, 11.606], [5.11, 9.829, 10.966], [8.98, 8.994, 11.777], [8.31, 2.314, 14.91], [8.03, 8.326, 7.907], [3.244, 5.112, 10.995], [1.516, 6.285, 6.489], [3.066, 1.16, 14.788], [0.185, 0.998, 12.005], [4.183, 9.732, 8.406], [5.342, 9.966, 13.681], [0.881, 2.665, 6.273], [4.234, 6.1, 6.35], [9.245, 8.804, 10.203], [9.969, 2.34, 12.557], [3.355, 7.853, 10.255], [2.618, 6.39, 10.185], [3.01, 3.944, 6.88], [10.464, 6.344, 7.029], [6.355, 4.455, 5.666], [4.367, 0.51, 7.443], [10.053, 5.081, 12.461], [0.295, 1.056, 10.388], [6.424, 6.386, 9.534], [2.219, 2.569, 7.192], [7.271, 3.165, 6.08], [0.341, 2.373, 9.462], [5.762, 7.845, 9.36], [9.401, 7.14, 6.023], [5.075, 1.674, 8.346], [4.621, 8.884, 16.363], [8.811, 10.098, 23.867], [3.519, 2.055, 20.645], [-0.082, 3.187, 16.821], [5.311, 8.635, 22.473], [8.772, 6.561, 19.948], [1.811, 0.858, 22.287], [1.812, 3.383, 22.475], [7.062, 0.892, 24.242], [7.198, 9.331, 17.99], [7.409, 5.114, 19.597], [8.638, 7.933, 18.519], [7.06, 7.516, 22.763], [3.56, 6.143, 24.234], [7.211, 3.245, 17.033], [3.443, 3.251, 18.919], [1.812, 10.1, 23.868], [3.562, 8.951, 24.294], [8.809, 0.852, 22.284], [5.257, 0.563, 20.109], [8.91, 10.401, 18.08], [5.252, 1.913, 18.659], [2.327, 4.836, 19.326], [7.0, 7.402, 20.636], [6.832, 3.261, 19.048], [3.562, 0.892, 24.238], [1.812, 8.633, 22.476], [7.049, 0.319, 16.573], [5.312, 6.109, 22.282], [1.885, 6.54, 20.081], [3.561, 2.268, 22.768], [8.811, 3.378, 22.478], [5.311, 4.852, 23.864], [7.058, 3.702, 24.293], [3.56, 7.519, 22.765], [1.718, 1.85, 16.497], [7.06, 8.95, 24.29], [1.656, 0.9, 20.222], [5.815, 5.265, 15.83], [0.063, 3.699, 24.293], [8.652, 2.26, 18.747], [5.312, 10.101, 23.867], [8.813, 8.63, 22.475], [0.059, 6.14, 24.243], [8.956, 0.789, 20.079], [1.545, 5.372, 16.16], [8.815, 6.102, 22.282], [8.806, 1.56, 16.807], [1.806, 6.107, 22.284], [3.562, 3.702, 24.293], [0.015, 2.016, 20.73], [1.69, 7.22, 15.352], [0.061, 7.513, 22.768], [3.245, 10.141, 19.731], [5.464, 6.206, 20.118], [0.147, 0.591, 16.432], [0.062, 8.949, 24.295], [7.061, 6.143, 24.234], [6.975, 2.098, 20.681], [1.811, 4.851, 23.866], [7.06, 2.265, 22.768], [10.058, 5.599, 18.538], [5.078, 6.838, 18.144], [0.062, 2.264, 22.767], [5.311, 3.385, 22.473], [7.167, 10.213, 19.911], [5.25, 9.501, 18.667], [3.649, 6.595, 15.385], [5.314, 0.859, 22.286], [8.811, 4.85, 23.867], [0.059, 0.89, 24.239], [0.063, 7.221, 20.654], [5.056, 4.342, 19.551], [1.771, 2.028, 18.573], [3.706, 7.147, 20.642], [2.023, 7.99, 18.666], [10.213, 7.21, 15.989], [3.4, 9.276, 17.927], [0.062, 8.98, 17.753], [8.267, 6.903, 14.665], [7.081, 7.835, 16.266], [5.061, 0.514, 15.503], [5.319, 7.046, 16.324], [5.466, 2.801, 14.825], [1.593, 3.055, 14.671], [6.355, 7.261, 13.514], [7.268, 4.964, 13.558], [10.281, 5.047, 16.794], [3.19, 0.438, 17.172], [3.338, 3.249, 16.914], [6.538, 1.26, 12.346], [3.698, 4.348, 15.151], [1.956, 8.835, 16.404], [8.697, 5.067, 15.718], [0.213, 10.112, 19.751], [7.088, 3.676, 15.181]]}, "notes_on_the_results": {"known_limit": "Where our DFT code holds a lanthanide's 4f shell in the core, it uses pslibrary's PAW files with an added f projector. That projector was set by agreement with VASP, so a repeat in VASP isn't wholly independent. "}, "run_times": ["melt and quench of 2 cells with the learned potential PET-MAD, 64 runs (168 atoms): 2,017 to 6,355 s each on 4 vCPUs (AMD EPYC, Intel Xeon).", "r²SCAN relaxation in our DFT code, 128 runs (168 atoms): 111 to 1,017 s each on 16 vCPUs (AMD EPYC, Intel Xeon).", "HSE06 single point in our DFT code, 4 runs (168 atoms): 610 to 1,222 s each on 16 vCPUs (AMD EPYC, Intel Xeon)."]}